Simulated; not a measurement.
{"material": "Pd(111) on Sn-ended SrSnO₃(010) (orthorhombic perovskite structure)", "family": "metal films on oxides and halides", "design": {"metal": "Pd(111)", "substrate": "SrSnO3(010):Sn"}, "interface": "Pd(111) on Sn-ended SrSnO₃(010) (orthorhombic perovskite structure)", "metal_structure": "fcc", "model": "A clean film on a clean face, at 0 K. It is strained to a common cell with at least six of its atoms to a layer, and never to a smaller one or a multiple of that, even where the two lattices match, so it usually meets the face at many different sites. The work of adhesion is the work to part them, or twice the metal's surface energy if that is less. The contact angle follows from it by the Young–Dupré equation.", "method": "r²SCAN+rVV10 with PAW at 450 eV, in the DFT code. The learned potential PET-MAD searched for the face's reconstruction and the film's placing, and DFT relaxed the lowest that it found, with the ceramic's lower half held and the film's outer layers rigid. There is no dipole correction. Each material's crystal and surface energy, and an insulator's band edges, were calculated once beforehand, and aren't among this design's timed runs.", "check_against_measurements": {"summary": "The work of adhesion was compared with published wetting, mostly read at second hand (Harding 1970, Ogino 1973, Li 1992, Gladkikh 2015, and others). Nearly all is of liquid drops, whose works were divided by 0.78, the median ratio of the liquids' measured tensions to the calculated surface energies. On 46 pairs, changes were 0.73 J/m² off, against 0.84 for predicting none, but changes of substrate alone were no better than predicting none, and Fe, Co and Ni on silica came out about 1 J/m² too low. So the least change is supported only for a change of metal. A single contact angle, fitted to all pairs, does better, at 0.60. Pairs that reacted in the laboratory were left out, though some are allowed here, such as Ti on MgO. The angle was not scored, and the height and the barrier are unchecked. Three pairs that were found later, on Y₂O₃ and BaTiO₃, were missed by 0.4 to 0.6 J/m², and leave those figures nearly as they are. Only 16 of the listed crystals were compared, so the rest are unchecked, as are films of Sb, Bi and compounds.", "properties": {"work of adhesion": {"bar": "missed, with an error in a change of 0.73 J/m² where at most 0.45 was allowed, and 73% of signs right where 80% were needed", "least_change_taken_as_resolved": "0.8 J/m²"}}, "failed": {"a work of adhesion's change between two substrates": "an error in a change of 0.68 J/m², against a bar of 0.45 and 0.60 for predicting no change"}}, "warnings": ["This face's ending names its highest atoms, or an ionic crystal's highest cation, which needn't make up its whole outer plane."], "work_of_adhesion_J_per_m2": 1.81, "work_to_part_J_per_m2": 1.81, "work_to_part_before_sides_relax_J_per_m2": 2.14, "work_to_part_by_PET_MAD_J_per_m2": 1.34, "given_back_as_sides_relax_J_per_m2": {"film": 0.05, "ceramic": 0.27}, "contact_angle_degrees": 92, "metal_surface_energy_J_per_m2": 1.89, "ceramic_surface_energy_mean_of_both_faces_J_per_m2": 1.5, "first_layer_above_highest_ceramic_atom_angstrom": 2.04, "first_layer_to_nearest_ceramic_atom": {"Pd–Sr": {"least_angstrom": 4.34, "mean_angstrom": 4.71, "film_atoms": 15, "film_atoms_near_the_least": 7, "near_means_within_angstrom": 0.35}, "Pd–O": {"least_angstrom": 2.18, "mean_angstrom": 2.64, "film_atoms": 15, "film_atoms_near_the_least": 6, "near_means_within_angstrom": 0.35}, "Pd–Sn": {"least_angstrom": 2.57, "mean_angstrom": 2.89, "film_atoms": 15, "film_atoms_near_the_least": 10, "near_means_within_angstrom": 0.35}}, "in_the_top_angstrom_of_a_cell_of_the_bare_face": "4 O and 2 Sn", "area_angstrom2": 97.8, "film_principal_strains": [0.0162, -0.0222], "angle_as_laid_between_film_shortest_in_plane_bond_and_face_shortest_repeat_degrees": 15.9, "k_mesh": [3, 2, 1], "electron_barrier_with_HSE06_edges_eV": 1.45, "ceramic_HSE06_gap_on_its_mesh_eV": 3.64, "barrier_range_over_the_middle_atoms_eV": 0.13, "barrier_definition": "The bulk's HSE06 conduction edge, lined up on the electrostatic potential at the slab's middle atoms, less the slab's r²SCAN+rVV10 Fermi level. The range is the span of those atoms' line-ups. That span is between single sites of a thin, relaxed slab, and isn't the mean's error. In 173 test designs the innermost atoms alone moved the mean by at most about 0.25 eV.", "bulk_HSE06_and_r2SCAN_edges_seconds_on_16_CPUs": 79, "crystals": ["SrSnO₃ is indexed in Pnma, with a = 5.713 Å, b = 8.066 Å, c = 5.703 Å, as DFT relaxed it. It started from the Crystallography Open Database's entry 9014162, which PET-MAD relaxed first."], "structure_relaxed_by_PET_MAD": {"cell_angstrom": [[5.703, 5.713, 0.0], [-11.406, 5.713, 0.0], [0.0, 0.0, 34.359]], "elements": ["Sr", "Sr", "Sr", "Sr", "Sr", "Sr", "O", "O", "O", "O", "O", "O", "O", "O", "O", "O", "O", "O", "Sn", "Sn", "Sn", "Sn", "Sn", "Sn", "O", "O", "O", "O", "O", "O", "Sr", "Sr", "Sr", "Sr", "Sr", "Sr", "O", "O", "O", "O", "O", "O", "O", "O", "O", "O", "O", "O", "Sn", "Sn", "Sn", "Sn", "Sn", "Sn", "O", "O", "O", "O", "O", "O", "Sr", "Sr", "Sr", "Sr", "Sr", "Sr", "O", "O", "O", "O", "O", "O", "O", "O", "O", "O", "O", "O", "Sn", "Sn", "Sn", "Sn", "Sn", "Sn", "O", "O", "O", "O", "O", "O", "Sr", "Sr", "Sr", "Sr", "Sr", "Sr", "O", "O", "O", "O", "O", "O", "O", "O", "O", "O", "O", "O", "Sn", "Sn", "Sn", "Sn", "Sn", "Sn", "O", "O", "O", "O", "O", "O", "Pd", "Pd", "Pd", "Pd", "Pd", "Pd", "Pd", "Pd", "Pd", "Pd", "Pd", "Pd", "Pd", "Pd", "Pd", "Pd", "Pd", "Pd", "Pd", "Pd", "Pd", "Pd", "Pd", "Pd", "Pd", "Pd", "Pd", "Pd", "Pd", "Pd", "Pd", "Pd", "Pd", "Pd", "Pd", "Pd", "Pd", "Pd", "Pd", "Pd", "Pd", "Pd", "Pd", "Pd", "Pd", "Pd", "Pd", "Pd", "Pd", "Pd", "Pd", "Pd", "Pd", "Pd", "Pd", "Pd", "Pd", "Pd", "Pd", "Pd"], "positions_angstrom": [[-2.762, 5.908, 5.661], [-8.466, 5.908, 5.661], [2.941, 5.908, 5.661], [-5.795, 8.764, 5.661], [-0.092, 3.051, 5.661], [-5.795, 3.051, 5.661], [-2.559, 8.476, 5.5], [-8.262, 8.476, 5.5], [-2.559, 2.762, 5.5], [-5.998, 5.619, 5.5], [5.408, 5.619, 5.5], [-0.295, 5.619, 5.5], [-4.016, 10.269, 7.308], [1.687, 4.556, 7.308], [-4.016, 4.556, 7.308], [-4.541, 7.413, 7.308], [1.162, 1.699, 7.308], [1.162, 7.413, 7.308], [-2.862, 8.585, 7.51], [2.841, 2.872, 7.51], [-2.862, 2.872, 7.51], [-5.695, 5.728, 7.51], [0.008, 0.015, 7.51], [0.008, 5.728, 7.51], [-1.671, 6.908, 7.791], [-7.375, 6.908, 7.791], [-1.671, 1.195, 7.791], [-6.886, 4.052, 7.792], [-6.886, 9.765, 7.792], [-1.183, 4.052, 7.792], [-8.532, 5.556, 9.565], [2.874, 5.556, 9.565], [-2.829, 5.556, 9.565], [-0.024, 8.412, 9.565], [-5.727, 8.412, 9.565], [-0.024, 2.699, 9.565], [-3.212, 8.65, 9.552], [2.492, 2.936, 9.552], [-3.212, 2.936, 9.552], [-5.344, 5.793, 9.552], [-11.048, 5.793, 9.552], [0.359, 5.793, 9.552], [-6.934, 4.092, 11.308], [-6.934, 9.806, 11.308], [-1.231, 4.092, 11.308], [-1.621, 6.949, 11.308], [-7.324, 6.949, 11.308], [-1.621, 1.236, 11.308], [-5.703, 5.713, 11.568], [0.0, 0.0, 11.568], [0.0, 5.713, 11.568], [-2.852, 8.57, 11.568], [2.852, 2.857, 11.568], [-2.852, 2.857, 11.568], [-4.467, 7.33, 11.854], [1.236, 1.616, 11.854], [1.236, 7.33, 11.854], [-4.088, 10.186, 11.854], [1.615, 4.473, 11.854], [-4.088, 4.473, 11.854], [-2.881, 5.865, 13.59], [-8.579, 5.864, 13.588], [2.814, 5.872, 13.6], [-5.678, 8.719, 13.591], [0.021, 3.012, 13.588], [-5.66, 3.022, 13.592], [-2.469, 8.505, 13.599], [-8.185, 8.503, 13.599], [-2.49, 2.789, 13.606], [-6.066, 5.649, 13.604], [5.322, 5.633, 13.599], [-0.369, 5.642, 13.602], [-4.08, 10.19, 15.364], [1.612, 4.479, 15.378], [-4.079, 4.49, 15.346], [-4.464, 7.35, 15.358], [1.232, 1.614, 15.328], [1.226, 7.341, 15.367], [-2.84, 8.577, 15.616], [2.849, 2.849, 15.618], [-2.864, 2.871, 15.64], [-5.684, 5.722, 15.634], [-0.009, 0.002, 15.614], [-0.007, 5.72, 15.624], [-1.613, 6.964, 15.918], [-7.301, 6.961, 15.897], [-1.628, 1.251, 15.91], [-6.929, 4.111, 15.917], [-6.952, 9.816, 15.906], [-1.245, 4.11, 15.912], [-8.521, 5.57, 17.589], [2.853, 5.522, 17.607], [-2.788, 5.613, 17.685], [-0.05, 8.418, 17.639], [-5.703, 8.441, 17.616], [-0.037, 2.69, 17.597], [-3.177, 8.61, 17.683], [2.438, 2.884, 17.655], [-3.305, 2.993, 17.689], [-5.26, 5.81, 17.69], [-11.003, 5.773, 17.64], [0.354, 5.84, 17.686], [-6.944, 4.18, 19.261], [-6.979, 9.824, 19.268], [-1.287, 4.166, 19.204], [-1.542, 7.04, 19.591], [-7.277, 6.998, 19.21], [-1.603, 1.284, 19.156], [-5.715, 5.753, 19.681], [-11.498, 5.723, 19.629], [0.012, 5.645, 19.689], [-2.814, 8.674, 19.695], [2.88, 2.789, 19.661], [-2.8, 2.844, 19.659], [-4.501, 7.497, 19.928], [1.037, 1.76, 19.95], [1.254, 7.304, 19.991], [-4.034, 10.368, 19.924], [1.722, 4.493, 19.911], [-3.984, 4.592, 20.055], [-2.394, 2.736, 22.196], [-0.572, 4.657, 22.102], [-3.294, 5.286, 22.016], [-6.006, 6.076, 22.22], [-8.554, 6.882, 22.094], [0.29, 2.006, 21.988], [1.362, 6.664, 22.068], [-1.422, 7.234, 21.971], [-4.133, 7.906, 22.04], [-6.708, 8.816, 22.04], [2.082, 4.017, 22.03], [-5.225, 3.468, 22.148], [-7.85, 4.157, 22.117], [-4.715, 10.635, 22.038], [4.061, 5.828, 22.04], [-1.304, 1.601, 24.358], [0.547, 3.52, 24.344], [-2.115, 4.295, 24.389], [-4.802, 5.014, 24.404], [-7.504, 5.767, 24.41], [-10.111, 6.536, 24.343], [2.444, 5.454, 24.334], [-0.214, 6.193, 24.328], [-2.905, 6.899, 24.283], [-5.6, 7.692, 24.381], [-8.242, 8.494, 24.308], [-4.007, 2.378, 24.402], [-1.009, 8.801, 24.352], [-3.67, 9.534, 24.35], [-6.3, 10.365, 24.312], [-0.259, 0.486, 26.612], [1.642, 2.391, 26.612], [-1.019, 3.153, 26.612], [-3.681, 3.914, 26.612], [-6.342, 4.676, 26.612], [-9.004, 5.438, 26.612], [3.543, 4.295, 26.612], [0.882, 5.057, 26.612], [-1.78, 5.819, 26.612], [-4.441, 6.58, 26.612], [-7.103, 7.342, 26.612], [2.783, 6.961, 26.612], [0.121, 7.723, 26.612], [-2.54, 8.485, 26.612], [-5.202, 9.247, 26.612], [-2.54, 2.772, 28.859], [-0.639, 4.676, 28.859], [-3.301, 5.438, 28.859], [-5.962, 6.2, 28.859], [-8.624, 6.961, 28.859], [0.121, 2.01, 28.859], [1.262, 6.58, 28.859], [-1.4, 7.342, 28.859], [-4.061, 8.104, 28.859], [-6.723, 8.866, 28.859], [2.022, 3.914, 28.859], [-5.202, 3.534, 28.859], [-7.863, 4.295, 28.859], [-4.822, 10.77, 28.859], [3.923, 5.819, 28.859]]}, "structure_relaxed_by_DFT": {"cell_angstrom": [[5.703, 5.713, 0.0], [-11.406, 5.713, 0.0], [0.0, 0.0, 34.359]], "elements": ["Sr", "Sr", "Sr", "Sr", "Sr", "Sr", "O", "O", "O", "O", "O", "O", "O", "O", "O", "O", "O", "O", "Sn", "Sn", "Sn", "Sn", "Sn", "Sn", "O", "O", "O", "O", "O", "O", "Sr", "Sr", "Sr", "Sr", "Sr", "Sr", "O", "O", "O", "O", "O", "O", "O", "O", "O", "O", "O", "O", "Sn", "Sn", "Sn", "Sn", "Sn", "Sn", "O", "O", "O", "O", "O", "O", "Sr", "Sr", "Sr", "Sr", "Sr", "Sr", "O", "O", "O", "O", "O", "O", "O", "O", "O", "O", "O", "O", "Sn", "Sn", "Sn", "Sn", "Sn", "Sn", "O", "O", "O", "O", "O", "O", "Sr", "Sr", "Sr", "Sr", "Sr", "Sr", "O", "O", "O", "O", "O", "O", "O", "O", "O", "O", "O", "O", "Sn", "Sn", "Sn", "Sn", "Sn", "Sn", "O", "O", "O", "O", "O", "O", "Pd", "Pd", "Pd", "Pd", "Pd", "Pd", "Pd", "Pd", "Pd", "Pd", "Pd", "Pd", "Pd", "Pd", "Pd", "Pd", "Pd", "Pd", "Pd", "Pd", "Pd", "Pd", "Pd", "Pd", "Pd", "Pd", "Pd", "Pd", "Pd", "Pd", "Pd", "Pd", "Pd", "Pd", "Pd", "Pd", "Pd", "Pd", "Pd", "Pd", "Pd", "Pd", "Pd", "Pd", "Pd", "Pd", "Pd", "Pd", "Pd", "Pd", "Pd", "Pd", "Pd", "Pd", "Pd", "Pd", "Pd", "Pd", "Pd", "Pd"], "positions_angstrom": [[-2.762, 5.908, 5.661], [-8.466, 5.908, 5.661], [2.941, 5.908, 5.661], [-5.795, 8.764, 5.661], [-0.092, 3.051, 5.661], [-5.795, 3.051, 5.661], [-2.559, 8.476, 5.5], [-8.262, 8.476, 5.5], [-2.559, 2.762, 5.5], [-5.998, 5.619, 5.5], [5.408, 5.619, 5.5], [-0.295, 5.619, 5.5], [-4.016, 10.269, 7.308], [1.687, 4.556, 7.308], [-4.016, 4.556, 7.308], [-4.541, 7.413, 7.308], [1.162, 1.699, 7.308], [1.162, 7.413, 7.308], [-2.862, 8.585, 7.51], [2.841, 2.872, 7.51], [-2.862, 2.872, 7.51], [-5.695, 5.728, 7.51], [0.008, 0.015, 7.51], [0.008, 5.728, 7.51], [-1.671, 6.908, 7.791], [-7.375, 6.908, 7.791], [-1.671, 1.195, 7.791], [-6.886, 4.052, 7.792], [-6.886, 9.765, 7.792], [-1.183, 4.052, 7.792], [-8.532, 5.556, 9.565], [2.874, 5.556, 9.565], [-2.829, 5.556, 9.565], [-0.024, 8.412, 9.565], [-5.727, 8.412, 9.565], [-0.024, 2.699, 9.565], [-3.212, 8.65, 9.552], [2.492, 2.936, 9.552], [-3.212, 2.936, 9.552], [-5.344, 5.793, 9.552], [-11.048, 5.793, 9.552], [0.359, 5.793, 9.552], [-6.934, 4.092, 11.308], [-6.934, 9.806, 11.308], [-1.231, 4.092, 11.308], [-1.621, 6.949, 11.308], [-7.324, 6.949, 11.308], [-1.621, 1.236, 11.308], [-5.703, 5.713, 11.568], [0.0, 0.0, 11.568], [0.0, 5.713, 11.568], [-2.852, 8.57, 11.568], [2.852, 2.857, 11.568], [-2.852, 2.857, 11.568], [-4.467, 7.33, 11.854], [1.236, 1.616, 11.854], [1.236, 7.33, 11.854], [-4.088, 10.186, 11.854], [1.615, 4.473, 11.854], [-4.088, 4.473, 11.854], [-2.878, 5.864, 13.577], [-8.577, 5.86, 13.577], [2.816, 5.867, 13.584], [-5.679, 8.714, 13.579], [0.019, 3.005, 13.577], [-5.667, 3.015, 13.579], [-2.468, 8.5, 13.594], [-8.182, 8.499, 13.593], [-2.486, 2.787, 13.598], [-6.071, 5.65, 13.596], [5.32, 5.636, 13.592], [-0.372, 5.641, 13.595], [-4.093, 10.18, 15.334], [1.604, 4.464, 15.346], [-4.09, 4.48, 15.316], [-4.455, 7.337, 15.335], [1.239, 1.604, 15.315], [1.235, 7.327, 15.335], [-2.844, 8.577, 15.604], [2.849, 2.846, 15.603], [-2.864, 2.867, 15.618], [-5.688, 5.719, 15.614], [-0.01, -0.001, 15.601], [-0.004, 5.715, 15.608], [-1.601, 6.972, 15.906], [-7.298, 6.964, 15.882], [-1.618, 1.256, 15.892], [-6.939, 4.114, 15.897], [-6.961, 9.82, 15.892], [-1.255, 4.116, 15.892], [-8.533, 5.571, 17.575], [2.858, 5.523, 17.586], [-2.802, 5.604, 17.644], [-0.051, 8.405, 17.62], [-5.704, 8.44, 17.599], [-0.032, 2.693, 17.575], [-3.206, 8.638, 17.648], [2.435, 2.886, 17.627], [-3.312, 2.981, 17.639], [-5.262, 5.813, 17.647], [-11.009, 5.767, 17.62], [0.385, 5.814, 17.647], [-6.954, 4.184, 19.203], [-6.98, 9.823, 19.224], [-1.284, 4.154, 19.15], [-1.553, 7.031, 19.396], [-7.28, 6.997, 19.165], [-1.608, 1.288, 19.111], [-5.718, 5.745, 19.64], [-11.509, 5.725, 19.61], [-0.014, 5.654, 19.649], [-2.799, 8.649, 19.658], [2.882, 2.798, 19.628], [-2.805, 2.848, 19.616], [-4.504, 7.485, 19.883], [1.05, 1.756, 19.899], [1.211, 7.352, 19.941], [-4.044, 10.352, 19.888], [1.727, 4.521, 19.87], [-3.987, 4.59, 19.973], [-2.39, 2.727, 22.154], [-0.562, 4.655, 22.05], [-3.256, 5.297, 21.946], [-5.958, 6.084, 22.178], [-8.52, 6.878, 22.008], [0.291, 1.993, 21.944], [1.402, 6.628, 21.988], [-1.367, 7.248, 21.948], [-4.086, 7.92, 21.975], [-6.671, 8.803, 21.972], [2.101, 3.974, 21.966], [-5.164, 3.457, 22.049], [-7.793, 4.17, 22.034], [-4.675, 10.637, 21.974], [4.083, 5.796, 21.981], [-1.316, 1.586, 24.294], [0.542, 3.506, 24.281], [-2.12, 4.298, 24.319], [-4.789, 5.002, 24.326], [-7.502, 5.767, 24.334], [-10.116, 6.532, 24.265], [2.434, 5.446, 24.26], [-0.217, 6.192, 24.272], [-2.905, 6.905, 24.223], [-5.594, 7.697, 24.318], [-8.24, 8.482, 24.236], [-4.021, 2.373, 24.326], [-0.995, 8.81, 24.282], [-3.667, 9.541, 24.273], [-6.301, 10.358, 24.245], [-0.27, 0.488, 26.53], [1.631, 2.392, 26.53], [-1.03, 3.154, 26.53], [-3.692, 3.916, 26.53], [-6.353, 4.678, 26.53], [-9.015, 5.439, 26.53], [3.532, 4.297, 26.53], [0.871, 5.058, 26.53], [-1.791, 5.82, 26.53], [-4.452, 6.582, 26.53], [-7.114, 7.344, 26.53], [2.772, 6.963, 26.53], [0.11, 7.725, 26.53], [-2.551, 8.486, 26.53], [-5.213, 9.248, 26.53], [-2.551, 2.773, 28.776], [-0.65, 4.678, 28.776], [-3.312, 5.439, 28.776], [-5.973, 6.201, 28.776], [-8.635, 6.963, 28.776], [0.11, 2.011, 28.776], [1.251, 6.582, 28.776], [-1.411, 7.344, 28.776], [-4.072, 8.105, 28.776], [-6.734, 8.867, 28.776], [2.011, 3.916, 28.776], [-5.213, 3.535, 28.776], [-7.874, 4.297, 28.776], [-4.833, 10.772, 28.776], [3.912, 5.82, 28.776]]}, "run_times": ["search of a film's placings with PET-MAD (180 atoms): 159 s on 16 vCPUs (AMD EPYC).", "r²SCAN+rVV10 relaxation of a slab, 5 runs (60 to 180 atoms): 35 to 772 s each on 16 vCPUs (AMD EPYC, Intel Xeon).", "r²SCAN+rVV10 levels of a slab (180 atoms): 224 s on 16 vCPUs (AMD EPYC)."]}